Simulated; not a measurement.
{"formula": "Ta6Mo5Pt", "space_group": "Immm", "property": "relaxed structure and formation energy", "method": {"name": "r²SCAN", "program": "dft", "known_error": "On alloys and other crystals with few anions or none in our tests, it missed measured formation enthalpies by 0.05 eV per atom and volumes by 1.5% on average. Its competing phases and elements may have used any of our builds. Put on one zero, their energies agreed within 0.13 meV per atom in nine of ten, but about one magnetic run in fifty ended in another state."}, "notes": ["A learned potential took the relaxation's first steps, and DFT finished it. No distortion of lower symmetry was looked for, except any that an order of spins or orbitals brings, so the crystal may be unstable against one.", "The values with spin–orbit coupling rest on a further run, with no atom moved. All the others leave it out.", "The hull is built from a list of measured and predicted phases of these elements, in the same method. Most of those were relaxed by a learned potential and then loosely by DFT, which in a few left the potential's cell as it was.", "In our tests the cohesive energies of 22 transition metals missed by 0.4 eV per atom on average, and a compound carries its elements' errors in proportion.", "The states at the Fermi level are averaged over about 0.1 eV.", "A label such as Ta1 counts that element's sites, in the structure's order.", "The formation energy is relative to bcc Ta, bcc Mo and fcc Pt.", "Our list of phases has no other structure of this formula, so none was compared."], "values": {"formation_energy_eV_per_atom": -0.313, "energy_above_hull_meV_per_atom": 0, "cohesive_energy_eV_per_atom": 7.11, "band_gap_eV": 0.0, "states_at_fermi_level_per_eV_per_atom": 0.45, "unenhanced_sommerfeld_coefficient_mJ_per_K2_per_mol_of_atoms": 1.06, "density_g_per_cm3": 14.68, "volume_Å3_per_atom": 16.59, "magnetic_order": "none", "formation_energy_with_spin_orbit_eV_per_atom": -0.322, "band_gap_with_spin_orbit_eV": 0.0, "states_at_fermi_level_with_spin_orbit_per_eV_per_atom": 0.46, "dimensions_of_bonding": 3, "is_polar": false, "nearest_neighbours_Å": {"Ta–Mo": 2.76, "Ta–Pt": 2.81}, "neighbours": {"Ta1": "6 Mo (4 at 2.76 and 2 at 2.77 Å), 2 Pt at 2.81 Å and 6 Ta (1 at 3.11, 4 at 3.24 and 1 at 3.31 Å)", "Ta2": "7 Mo at 2.76 to 2.80 Å, 1 Pt at 2.83 Å and 6 Ta at 3.16 to 3.26 Å", "Mo1": "8 Ta (4 at 2.76 and 4 at 2.80 Å), 2 Pt at 3.21 Å and 4 Mo at 3.22 Å", "Mo2": "8 Ta (4 at 2.76 and 4 at 2.77 Å) and 6 Mo (2 at 3.21, 2 at 3.22 and 2 at 3.25 Å)", "Mo3": "8 Ta (2 at 2.77, 2 at 2.78 and 4 at 2.80 Å), 2 Pt at 3.18 Å and 4 Mo (2 at 3.21 and 2 at 3.25 Å)", "Pt": "8 Ta (4 at 2.81 and 4 at 2.83 Å) and 6 Mo (4 at 3.18 and 2 at 3.21 Å)"}, "lowest_mixture_of_other_formulas": [{"formula": "Ta2Mo3", "space_group": "I4/mmm", "share_of_atoms": 0.694, "formation_energy_eV_per_atom": -0.199, "structure_is_from": "Alexandria"}, {"formula": "Ta3Pt", "space_group": "Pm-3n", "share_of_atoms": 0.278, "formation_energy_eV_per_atom": -0.46, "structure_is_by_analogy": true}, {"formula": "TaPt", "space_group": "P4/mmm", "share_of_atoms": 0.028, "formation_energy_eV_per_atom": -0.69, "structure_is_by_analogy": true}], "energy_above_that_mixture_meV_per_atom": -28}, "structure": {"cell": {"a": 4.549, "b": 6.421, "c": 13.636}, "sites": [["Ta", "4g", 0, 0.2422, 0], ["Ta", "8l", 0, 0.254, 0.3308], ["Mo", "2b", 0, 0.5, 0.5], ["Mo", "4i", 0, 0, 0.1672], ["Mo", "4j", 0.5, 0, 0.3371], ["Pt", "2c", 0.5, 0.5, 0]], "relaxed_in": "r²SCAN", "before_relaxation": {"source": "a calculated one from the Alexandria database", "space_group": "Immm", "cell": {"a": 4.573, "b": 6.441, "c": 13.706}, "sites": [["Ta", "4g", 0, 0.2421, 0], ["Ta", "8l", 0, 0.254, 0.3309], ["Mo", "2b", 0, 0.5, 0.5], ["Mo", "4i", 0, 0, 0.1674], ["Mo", "4j", 0.5, 0, 0.3368], ["Pt", "2c", 0.5, 0.5, 0]]}}, "notes_on_the_results": {"notes": ["The relaxed crystal is itself among the listed phases, one from Alexandria.", "No lower state came from starting with parallel spins."]}, "run_times": {"relaxation_and_ground_state": ["The learned potential PET-MAD, first guess at the structure, which DFT may not use (12 atoms): 14 s on 4 vCPUs (AMD EPYC).", "r²SCAN single point, 5 runs (12 atoms): from 10 s (160 k-points, light settings) to 45 s (160 k-points, spin-polarised, light settings) on 4 vCPUs, summing to 2.4 min.", "r²SCAN relaxation (12 atoms, 192 k-points, 5 steps): 15 s on 4 vCPUs (Intel Xeon 6975P-C).", "r²SCAN relaxation (12 atoms, 480 k-points, 4 steps): 16 s on 16 vCPUs (AMD EPYC).", "r²SCAN single point with band energies (12 atoms, 240 k-points, bands at 194 k-points): 27 s on 4 vCPUs (Intel Xeon 6975P-C).", "r²SCAN single point with density of states (12 atoms, 135 k-points, 1,080-point k-mesh for the density of states): 17 s on 4 vCPUs (Intel Xeon 6975P-C).", "r²SCAN+SOC single point with density of states (12 atoms, 135 k-points, 1,080-point k-mesh for the density of states): 42 s on 16 vCPUs (AMD EPYC).", "Together these used 30 vCPU-minutes."]}}